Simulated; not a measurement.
{"formula": "SiC", "space_group": "F-43m", "property": "point defect", "of": {"defect": "Sc on Si's site"}, "method": {"name": "DD-RSH-CAM supercell at one k-point, with the atoms relaxed from where r²SCAN left them after a search in PBEsol, and corrected for its size, with r²SCAN's changes of energy in a larger supercell of 144 atoms", "program": "VASP 6.6.1, with our DFT code for the band gap and the permittivities, and pydefect 0.10.1 for the correction", "known_error": "Four deep acceptors' levels were 0.4 to 1.2 eV deeper than measured; those tests had no larger supercell and no relaxation in the hybrid. This method failed a later check on 3d metals on a host atom's site, though it would have passed without the cases in Ge. It missed 4 of 13 measured levels, and we allowed at most a fifth. With each missed one put at a band edge, it was off by 27% of the gap on average, and a guess of mid-gap by 28%. That leaves out 32 more, which it hadn't settled or hadn't been run for. Of the 8 in hosts other than Ge it missed 1, and was off by 19%, against that guess's 23%."}, "notes": ["Charges from +1 to −1 were calculated, in a supercell of 72 atoms whose images lie 9.7 Å apart. There, at one mean-value k-point, away from Γ, VASP relaxed eight defect structures with PBEsol, and then, with r²SCAN, the best at each charge that the defect held. A relaxation stops, often at its first step in the second functional, once it is predicted to gain under 4 meV more in the first or 8 meV in the second, and that gain is counted. One that runs out of steps may have up to 50 meV left. The size correction (after Kumagai and Oba) uses a static permittivity of 9.8.", "Where Sc has a partly filled d or f shell, its levels are less sure, since its starting structures and spins come from semilocal functionals, and a hybrid too can misplace such a shell.", "Only the nearest neighbours are listed, so longer bonds may be left out.", "The remaining notes are on the crystal's structure and ground state.", "The gap in r²SCAN is typically 20 to 30% too narrow, by our tests."], "structure": {"cell": {"a": 4.356}, "sites": [["Si", "4a", 0, 0, 0], ["C", "4c", 0.25, 0.25, 0.25]], "relaxed_in": "r²SCAN", "starting_structure": "a measured one from the Crystallography Open Database"}, "values": {"host_band_gap_eV": 2.46, "stable_charges": [0, -1], "further_charges_may_be_stable": true, "transition_levels": [{"charges": "0/-1", "above_valence_band_eV": 0.78, "below_conduction_band_eV": 1.67}], "capture_of_a_carrier": {"charge_before": 0, "captures": "electron", "zero_phonon_line_eV": 1.67, "relaxation_energy_eV": 0.49, "mean_phonon_energy_meV": 77, "huang_rhys_factor": 6.4, "classical_barrier_to_nonradiative_capture_eV": 0.71, "emission_peak_if_radiative_eV": 1.18, "emission_width_at_300_K_eV": 0.48}}, "measured": ["Measured on SiC (phase not stated): defect level above the valence band 0.5 eV (for Sc, acceptor, thermal activation energy at low concentration).", "Measured on SiC (6H, P63mc): defect level above the valence band 0.55 eV (for Sc, acceptor, thermal ionisation energy, one of two values, Hall or admittance spectroscopy).", "Measured on SiC (6H, P63mc): defect level above the valence band 0.24 eV (for Sc, acceptor, first of two levels, thermal ionisation energy)."], "ground_state": {"method": "r²SCAN", "program": "our DFT code", "energy_above_hull_meV_per_atom": 0, "magnetic_order": "none"}, "notes_on_the_results": {"notes": ["VASP then relaxed the perfect cell and three of the defect's structures in DD-RSH-CAM, on the same lattice. The perfect cell's atoms hardly moved. The valence-band top is the perfect cell's highest level, moved by r²SCAN's step from its k-point to the true top, and the gap of 2.5 eV is DD-RSH-CAM's by our DFT code. DD-RSH-CAM's share of exact exchange falls from 100% at short range to 15% at long range, which is the inverse of the crystal's electronic permittivity, and is half way between at 0.3 Å.", "With r²SCAN, VASP also relaxed the states that are stable or nearly so in a larger supercell, of 144 atoms whose images lie 12.7 Å apart, and corrected them likewise. That changed their energies by +0.04 eV at 0 and 0.00 eV at −1. DD-RSH-CAM wasn't run in that cell, and its energies at those charges are given the same changes.", "As the Fermi level rises through the gap, the defect's charge goes from 0 to −1. (0/−1) lies 0.78 eV above the valence-band top and 1.67 eV below the conduction-band bottom. No positive state was found to be stable in the gap (but no starting structure put a second hole into the first one's distortion).", "Counting from the valence-band top, the study from r²SCAN's energies, in HSE06's gap of 2.2 eV, has (0/−1) at 0.69 eV. That puts (0/−1) 1.54 eV below HSE06's conduction-band bottom. That study's energy at a charge of 0 isn't plain r²SCAN's, whose self-interaction tends to spread a carrier. The trapped hole's energy is taken from its orbital, as calculated in the same structure without that carrier.", "At a charge of −1, it has 4 C at 2.11 Å, where Si had 4 C at 1.89 Å. At a charge of 0, with one unpaired electron and 66% of the atoms' spin on one C and one Sc, it has 4 C at 2.10 to 2.17 Å, where Si had 4 C at 1.89 Å.", "The defect's own relaxation in DD-RSH-CAM gained 0.10 eV at 0 and 0.01 eV at −1. With self-interaction taken out, the study in r²SCAN traps a hole 0.69 eV from the valence-band top, at a charge of 0. Methods can differ by half an eV or more on such a carrier, even on one structure.", "At a charge of 0 the defect can capture an electron from the conduction-band bottom, which frees 1.67 eV. The atoms then move, by 1.2 amu^½ Å in mass-weighted distance, and give 0.49 eV to phonons, so the emission peaks at 1.18 eV. Of that relaxation, 0.10 eV is the correction for the cell's size, mostly for the ions' polarisation beyond it. The motion and its forces are only those within the cell. By the forces that set off that motion, the phonons' mean energy is 77 meV, and so the Huang–Rhys factor is 6.4. That makes the band 0.46 eV wide at half its height in the cold, and 0.48 eV at 300 K. The two states' parabolas cross 0.71 eV up, which is the classical barrier to capture without light. Any error in DD-RSH-CAM's gap passes into these energies. Stiff modes rule the phonons' mean energy, so the Huang–Rhys factor is a lower bound. This hybrid's light wasn't checked against measurement.", "The functionals r²SCAN, HSE06 and DD-RSH-CAM agree that this defect can turn negative (an acceptor level), and that it is stable at a charge of 0 and −1. A level counts here however deep it is, and needn't dope the crystal. Further charges may be stable in each. The one level that can be compared is (0/−1): r²SCAN, HSE06 and DD-RSH-CAM put it 31%, 26% and 32% of the way up their gaps, and differ by 6% of the gap. These results aren't independent: each hybrid starts from r²SCAN's structures and spins and tries no other charge, and r²SCAN takes HSE06's band edges.", "Across a series of dopants on Si's site in this crystal, r²SCAN, HSE06 and DD-RSH-CAM mostly agree on the trend of the levels that all three give as values. Among 16 dopants, 63 pairs of those levels have the same charges and lie at least 5% of the gap apart in some functional, and all three put 58 of these pairs in the same order. That leaves out any level that one of them doesn't settle, on which they may agree less. On whether a dopant can turn positive, negative, both or neither anywhere in the gap, they agree for 14 of the 20 whose stable charges all three give."]}, "run_times": {"this_property": ["Our DFT code, r²SCAN DFPT permittivity and Born charges with their ground state (2 atoms, 432 k-points, further k-points of its own for the field's response): 5 s on 4 vCPUs (Intel Xeon Platinum 8488C).", "Our DFT code, RPA@r²SCAN dielectric matrix at one q-point with its ground state (2 atoms, 16 k-points, 186 empty bands, 150 eV screening cutoff): 2 s on 4 vCPUs (Intel Xeon).", "Our DFT code, DD-RSH-CAM single point (2 atoms, 432 k-points): 3 s on 16 vCPUs (AMD EPYC).", "Our DFT code, DD-RSH-CAM's screened stand-in single point with band energies (2 atoms, 432 k-points, bands at 1 k-point): 5 s on 16 vCPUs (AMD EPYC).", "Our DFT code, r²SCAN single point (2 atoms, 432 k-points): 3 s on 4 vCPUs (AMD EPYC).", "Our DFT code, HSE06 single point with band energies (2 atoms, 432 k-points, bands at 1 k-point): 4 s on 16 vCPUs (AMD EPYC).", "Our DFT code, r²SCAN single point with band energies (2 atoms, 10×10×10 k-mesh, bands at 4 k-points): 3 s on 4 vCPUs (AMD EPYC).", "Our DFT code, r²SCAN DFPT Γ-point phonons, permittivity and Born charges with their ground state (2 atoms, 432 k-points, further k-points of its own for the field's response): 5 s on 4 vCPUs (AMD EPYC).", "pydefect, finite-size charge corrections, 16 runs: 2 to 3 s each on 4 vCPUs (AMD EPYC), summing to 36 s.", "Its runs, timed or not, include those on the perfect crystal, and the semilocal search for the defect's structures."]}}